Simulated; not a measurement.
{"formula": "LiSbF6", "space_group": "R-3", "property": "point defect", "of": {"defect": "Si on Sb's site"}, "method": {"name": "r²SCAN supercell at one k-point, searched from several starting structures in PBEsol, relaxed in VASP, given its energies by single points in our DFT code, corrected for its size, and set against HSE06's band edges", "program": "VASP 6.6.1 for the supercells' structures, with our DFT code for their energies, our DFT code for the band edges and the permittivity, and pydefect 0.10.1 for the correction", "known_error": "Twenty-four acceptors' levels were 0.26 eV from measured ones on average, and mostly too deep, and localised holes were up to 0.8 eV too deep; formation energies were 0.5 eV off for Schottky and Frenkel pairs, nearly all in halides, and a like calculation of neutral oxygen vacancies was 0.8 eV off. All those tests but the oxygen vacancies' had VASP's energies for the supercells, and not our DFT code's. The cells weren't relaxed again in our DFT code, which would usually change the energies only slightly. A capture's relaxation and emission peak are more sensitive to that."}, "notes": ["Charges from +1 to −1 were calculated, in a supercell of 64 atoms whose images lie 10.2 Å apart. There, at one mean-value k-point, away from Γ, VASP relaxed twelve defect structures with PBEsol, and then, with r²SCAN, the best at each charge that the defect held. A relaxation stops, often at its first step in the second functional, once it is predicted to gain under 4 meV more in the first or 8 meV in the second, and that gain is counted. One that runs out of steps may have up to 50 meV left. The size correction (after Kumagai and Oba) uses a static permittivity of 4.7 to 5.2 by axis.", "The remaining notes are on the crystal's structure and ground state.", "The gap of a halide in r²SCAN is typically 25 to 35% too narrow, by our tests."], "caution": "Some of these results are doubtful; see the notes after them.", "values": {"host_band_gap_eV": 7.76, "stable_charges": [1, 0, -1], "transition_levels": [{"charges": "+1/0", "above_valence_band_eV": null, "below_conduction_band_eV": null}, {"charges": "0/-1", "above_valence_band_eV": 4.28, "below_conduction_band_eV": 3.49, "kind": "hole localised at the defect"}], "formation_energy_with_fermi_level_at_valence_band_top_eV": {"+1": null, "0": null, "-1": 4.66}, "formation_energy_with_fermi_level_in_mid_gap_eV": null, "growth_for_these_energies": {"favours_the_defect": "most", "chemical_potentials_from_elements_at_0_K_eV": {"Si": -12.54, "Sb": -9.72}, "in_equilibrium_with": ["F₂ gas at 1000 K and 1 bar", "solid SiF₄ from the Materials Project", "solid Li₂SiF₆ from the Materials Project"]}, "unpaired_electrons": {"+1": null, "0": 1, "-1": 0}, "capture_of_a_carrier": {"charge_before": 0, "captures": "electron", "zero_phonon_line_eV": 3.49, "relaxation_energy_eV": 2.7, "mean_phonon_energy_meV": 64, "huang_rhys_factor": 42.0, "classical_barrier_to_nonradiative_capture_eV": 0.06, "emission_peak_if_radiative_eV": null, "emission_width_at_300_K_eV": null}}, "structure": {"cell": {"a": 5.09, "c": 13.609}, "sites": [["Li", "3a", 0, 0, 0], ["Sb", "3b", 0, 0, 0.5], ["F", "18f", 0.0113, 0.3856, 0.2471]], "relaxed_in": "r²SCAN", "starting_structure": "a calculated one from the Materials Project"}, "ground_state": {"method": "r²SCAN", "program": "our DFT code", "energy_above_hull_meV_per_atom": 0, "magnetic_order": "none"}, "notes_on_the_results": {"notes": ["Aligned by the mean electrostatic potential, HSE06's valence-band top lies 1.16 eV below r²SCAN's, and its conduction-band bottom 0.48 eV above r²SCAN's, whose gap is 6.12 eV with the supercell's settings. These values leave out spin–orbit coupling, which hardly changes the ground state's gap. Unless it is said below, a deep level stays put while those edges move, so its depth changes by that edge's shift.", "The formation energies and levels are from single points in our DFT code with r²SCAN, at the same k-point, on the structures that VASP relaxed: the perfect cell's and the defect's at charges of +1, 0 and −1, and also as the trapped hole distorts it. The elements' energies are our DFT code's too, as the chemical potentials are. The structures, the spins, the orbitals that decide which states count and the relaxation that follows a capture are VASP's. So are r²SCAN's own gap and band edges above, and the energy by which the perfect crystal traps a carrier, which therefore compares only roughly with the energies here.", "The level (+1/0) isn't settled, since if the localised hole comes out too deep, it comes out too near the valence band. At the level (0/−1) the hole is localised on a pair of F that were 2.41 Å apart. Its energy is taken from the orbital that it empties, in the distorted cell with that orbital filled, since r²SCAN would spread it out, and moves with the valence-band top from r²SCAN to HSE06.", "At a charge of −1, it has 6 F at 1.70 Å, where Sb had 6 F at 1.89 Å. At a charge of +1, it has 4 F at 1.57 Å, where Sb had 6 F at 1.89 Å (of which 2 F are now 2.87 to 2.96 Å away), and lies 0.9 Å off the site, and one F atom has moved 1.1 Å off its site, and two F have formed a bond of 1.42 Å. At a charge of 0 the defect has the localised hole. It is shared by two F, which close from 2.41 to 1.97 Å and hold 53% and 46% of its orbital.", "At a charge of 0 the defect can capture an electron from the conduction-band bottom, which frees 3.49 eV. The atoms then move, by 3.2 amu^½ Å in mass-weighted distance, and give 2.70 eV to phonons, so the emission peaks at 0.79 eV. Of that relaxation, 0.72 eV is the correction for the cell's size, mostly for the ions' polarisation beyond it. The motion and its forces are only those within the cell. By the forces that set off that motion, the phonons' mean energy is 64 meV, and so the Huang–Rhys factor is 42. That makes the band 0.98 eV wide at half its height in the cold, and 1.07 eV at 300 K. The two states' parabolas cross 0.06 eV up, which is the classical barrier to capture without light. Any error in HSE06's gap passes into these energies. Stiff modes rule the phonons' mean energy, so the Huang–Rhys factor is a lower bound. By these energies so much of what the capture frees goes to phonons that it would hardly give light, so its peak and width are only for information. The electron is taken from its band's edge, though by this method it first traps itself in this crystal, by 1.34 eV, which would lower the zero-phonon line by as much. In our tests in GaN, this method's emission peaks were 0.15 to 0.9 eV too low.", "By this method a hole also traps itself in the perfect crystal, by 1.75 eV, so no more than the rest of its depth binds it to the defect.", "F₂ is taken as no richer than at 1000 K and 1 bar, and all else is at 0 K. With the Fermi level near enough to the conduction-band bottom its energy is below zero, so it would form until it had pushed the Fermi level back.", "The charge 0 may not be stable, since its hole moves with a band edge that may lie far beyond HSE06's. This Si has no valence electron left to give once the defect's charge is −1, so at +1 the further holes are on the host's atoms. Only the nearest neighbours are listed, so longer bonds may be left out. HSE06 often makes so wide a gap too narrow, by a few tenths of an eV or, in the widest, by over 2 eV, so levels may lie further from one edge or both than is given, and one just inside the true gap may be missed. The edges' error also passes into the formation energies of charged states, and of those with a shallow or localised carrier.", "At one or more charges, the potentials at the distant atoms, on which the correction for the supercell's size is aligned, disagree among themselves. So that correction is unusually uncertain there, and the values that it's likeliest to spoil aren't given.", "With two or more holes, this defect may have a lower structure than the search found, since the atoms around it can then bond or move in more ways than were tried. So the values that this is likeliest to change aren't given, and the others are for the structures that were found.", "The remaining notes are on the crystal's structure and ground state.", "Learned potentials relaxed some other structures of this formula and put them higher, and DFT didn't calculate them, so one may still be lower."]}, "run_times": {"this_property": ["Our DFT code, r²SCAN single point (8 atoms, 98 k-points): 5 s on 4 vCPUs (AMD EPYC).", "Our DFT code, HSE06 single point with band energies (8 atoms, 4×4×4 k-mesh, bands at 1 k-point): 11 s on 16 vCPUs (AMD EPYC).", "Our DFT code, r²SCAN single point with band energies (8 atoms, 6×6×6 k-mesh, bands at 4 k-points): 4 s on 4 vCPUs (AMD EPYC).", "Our DFT code, r²SCAN DFPT Γ-point phonons, permittivity and Born charges with their ground state (8 atoms, 98 k-points, further k-points of its own for the field's response): 11 s on 16 vCPUs (AMD EPYC).", "pydefect, finite-size charge corrections, 21 runs: 2 to 3 s each on 4 vCPUs, summing to 49 s.", "Our DFT code, r²SCAN single point, 5 runs (64 atoms, 1 k-point): from 15 s to 38 s (spin-polarised) on 4 vCPUs (Intel Xeon), summing to 1.8 min.", "Our DFT code, r²SCAN single point with band energies (8 atoms, 6×6×6 k-mesh, bands at 18 k-points): 6 s on 4 vCPUs (Intel Xeon).", "Its runs, timed or not, include those on the perfect crystal, and any on an element, but not those behind its hull of competing phases."]}}